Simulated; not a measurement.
{"formula": "Ba9Nb2O(CN2)N8", "space_group": "P-1", "property": "spin–orbit splittings at the band edges", "method": {"name": "r²SCAN with spin–orbit coupling", "program": "dft", "known_error": "In our tests on 11 semiconductors with no atom heavier than tellurium, r²SCAN's split-off energies were typically 5% under the measured ones (in Carrier and Wei, arXiv:cond-mat/0403409), while its gaps are usually too narrow, and its spin splittings have had only one test against measurement (Sakano et al., arXiv:1205.3005)."}, "notes": ["The bands, and so the gap, were made self-consistent with spin–orbit coupling, with no atom moved.", "The crystal has an inversion, which with time reversal keeps every level twofold, so no band's spins are split.", "Coordinates of k are in the reciprocal axes of the conventional cell.", "The remaining notes are on the crystal's structure and ground state.", "The gap in r²SCAN is typically 20 to 30% too narrow, by our tests."], "structure": {"cell": {"a": 8.021, "b": 9.64, "c": 12.656, "alpha": 76.04, "beta": 85.77, "gamma": 87.89}, "sites": [["Ba", "2i", 0.0012, 0.1796, 0.0803], ["Ba", "2i", 0.03, 0.879, 0.3719], ["Ba", "2i", 0.0382, 0.5696, 0.2266], ["Ba", "2i", 0.2341, 0.791, 0.6582], ["Ba", "2i", 0.2449, 0.4859, 0.4982], ["Ba", "2i", 0.3257, 0.9183, 0.1187], ["Ba", "2i", 0.4673, 0.2593, 0.1179], ["Ba", "2i", 0.4858, 0.4313, 0.7763], ["Ba", "2i", 0.4908, 0.1167, 0.6079], ["Nb", "2i", 0.23, 0.1353, 0.8368], ["Nb", "2i", 0.2325, 0.2022, 0.3795], ["C", "2i", 0.2381, 0.558, 0.9657], ["O", "2i", 0.283, 0.6994, 0.3227], ["N", "2i", 0.0057, 0.8655, 0.1212], ["N", "2i", 0.0437, 0.3294, 0.4152], ["N", "2i", 0.1973, 0.5751, 0.8713], ["N", "2i", 0.2122, 0.1307, 0.2477], ["N", "2i", 0.2378, 0.032, 0.4986], ["N", "2i", 0.2592, 0.2947, 0.7062], ["N", "2i", 0.2858, 0.5517, 0.0573], ["N", "2i", 0.3012, 0.9537, 0.8006], ["N", "2i", 0.3568, 0.1726, 0.9533], ["N", "2i", 0.4402, 0.3068, 0.378]], "relaxed_in": "r²SCAN", "starting_structure": "a measured one from the Crystallography Open Database"}, "values": {"r²SCAN_gap_without_the_coupling_eV": 2.11, "r²SCAN_gap_with_the_coupling_eV": 2.1, "valence_top_at": "zone-boundary point k = (0.5, 0.5, 0)", "conduction_bottom_at": "near k = (0.02, 0.17, 0.15)", "valence_spin_splitting_meV": 0, "valence_spin_splitting_coefficient_α_eV_Å": 0, "conduction_spin_splitting_meV": 0, "conduction_spin_splitting_coefficient_α_eV_Å": 0}, "ground_state": {"method": "r²SCAN", "program": "dft", "energy_above_hull_meV_per_atom": 0, "magnetic_order": "none"}, "notes_on_the_results": {"notes": ["Without the coupling, neither edge is a threefold level that lies clear of the other bands, so no split-off energy is given."]}, "run_times": {"this_property": ["r²SCAN+SOC single point with band energies (46 atoms, 18 k-points, with a search for the band edges over many further k-points): 2.3 min on 16 vCPUs (AMD EPYC)."]}}